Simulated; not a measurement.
{"formula": "Sr6PtN", "space_group": "C2/m", "property": "electric field gradients and quadrupole couplings", "method": {"name": "r²SCAN+rVV10", "program": "dft", "known_error": "These runs use the DFT code's usual PAW data, as the ground state did."}, "notes": ["The gradients are for atoms at rest. Vzz is the tensor's principal value of largest size. A coupling is the size of eQVzz/h, for the isotope's tabulated quadrupole moment Q (Stone, IAEA, INDC(NDS)-0833, 2021). A site's number counts its element's sites in the structure's order.", "Spin–orbit coupling is left out, which can move the gradients at and beside Pt. In our tests it moved some heavy elements' by next to nothing, and Bi's in Bi₂Se₃ by over half.", "The gradients are those of the magnetic state, whose order, uneven filling of the orbitals or slight distortion can give a site a gradient or an asymmetry that the structure's symmetry forbids. Where it makes a site's atoms differ, the largest is given. An NQR line leaves out the hyperfine field of that order, which would split it."], "caution": "Some of these results are doubtful; see the notes after them.", "structure": {"cell": {"a": 7.153, "b": 12.642, "c": 7.029, "beta": 107.44}, "sites": [["Sr", "4i", 0.2595, 0, 0.7203], ["Sr", "8j", 0.2163, 0.3539, 0.7365], ["Pt", "2a", 0, 0, 0], ["N", "2d", 0, 0.5, 0.5]], "relaxed_in": "r²SCAN+rVV10", "starting_structure": "a calculated one from the Alexandria database"}, "values": {"sites": {"Sr1": {"Vzz_1e21_V_per_m2": -13.8, "asymmetry": 0.03, "isotope": "87Sr", "quadrupole_coupling_size_MHz": 102, "highest_NQR_line_MHz": 17.0}, "Sr2": {"Vzz_1e21_V_per_m2": -6.43, "asymmetry": 0.79, "isotope": "87Sr", "quadrupole_coupling_size_MHz": 47.4, "highest_NQR_line_MHz": 7.5}, "Pt": {"Vzz_1e21_V_per_m2": null}, "N": {"Vzz_1e21_V_per_m2": -0.38, "asymmetry": 0.12, "Vzz_axis": "towards a neighbouring Sr", "isotope": "14N", "quadrupole_coupling_size_MHz": 0.186, "highest_NQR_line_MHz": 0.146}}}, "ground_state": {"method": "r²SCAN+rVV10", "program": "dft", "energy_above_hull_meV_per_atom": 71, "magnetic_order": "ferromagnetic", "kind_of_order_is_decided_in_this_method": false}, "notes_on_the_results": {"notes": ["In 10²¹ V/m², Vzz comes out as +13.7 (asymmetry 0.54) at Pt. That isn't given as a value, since it's what is left of large parts that cancel, on which our codes have disagreed.", "At Sr1 and Sr2, a coarser mesh of k-points may change the gradient by up to a quarter, or by 0.04 × 10²¹ V/m² where it is small.", "The remaining notes are on the crystal's structure and ground state.", "The magnetic order is undecided, since no order with opposed spins was tried. DFT often gives a metal weak moments that the real one lacks, so this one's may not be real."]}, "run_times": {"this_property": ["r²SCAN+rVV10 single point with electric field gradients (8 atoms, 1,440 k-points, spin-polarised): 4.0 min on 16 vCPUs (Intel Xeon).", "r²SCAN+rVV10 single point with electric field gradients on a coarser k-mesh as a check (8 atoms, 600 k-points, spin-polarised): 2.8 min on 16 vCPUs (Intel Xeon).", "Together these used 1.8 vCPU-hours."]}}